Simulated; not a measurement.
{"formula": "Sc4PtCu2Al", "space_group": "R-3m", "property": "vacancy", "of": {"defect": "Al vacancy", "charge": 0}, "method": {"name": "r²SCAN supercell, relaxed in a fixed cell", "program": "dft", "known_error": "In 25 pure metals the vacancy's energy was 0.3 eV from the measured one on average and up to 1.1 eV off; no alloy or metallic compound was checked, and of magnetic compounds only two oxides, whose O vacancies were 0.3 and 0.9 eV too high."}, "notes": ["It is in a supercell of 48 atoms that repeats every 9.3 Å.", "In the compound the chemical potential of Al is at most its element's, and wherever it is lower, the vacancy costs less by as much.", "The values leave out spin–orbit coupling."], "values": {"formation_energy_with_its_atom_put_in_its_element_eV": 1.8, "the_same_with_no_atom_moved_eV": 2.29, "element_as": "fcc Al (space group Fm-3m)", "change_of_net_moment_muB": 0.0}, "structure": {"cell": {"a": 4.64, "c": 22.923}, "sites": [["Sc", "6c", 0, 0, 0.1201], ["Sc", "6c", 0, 0, 0.3719], ["Pt", "3a", 0, 0, 0], ["Cu", "6c", 0, 0, 0.2391], ["Al", "3b", 0, 0, 0.5]], "relaxed_in": "r²SCAN", "starting_structure": "a calculated one from the Alexandria database"}, "ground_state": {"method": "r²SCAN", "program": "dft", "energy_above_hull_meV_per_atom": 25, "magnetic_order": "none"}, "notes_on_the_results": {"notes": ["Relaxing moves the nearest atoms: 8 Sc by up to 0.19 Å inwards; 6 Cu by 0.18 Å outwards.", "A learned potential (PET-OMat) gave DFT its first guess, and found no other low minimum by pushing the atoms around this vacancy."]}, "run_times": {"this_property": ["The learned potential PET-OMat, relaxations of a supercell with a vacancy (47 atoms, 1 defect position): 21 s on 16 vCPUs (Intel Xeon).", "r²SCAN relaxation in a fixed cell, 2 runs (3×3×3 k-mesh): 34 s (48 atoms, 4 steps) and 67 s (47 atoms, 5 steps) on 16 vCPUs.", "r²SCAN single point, 6 runs: from 18 s (47 atoms, 3×3×3 k-mesh) to 1.9 min (47 atoms, 180 k-points) on 16 vCPUs, summing to 6.4 min.", "r²SCAN single point (8 atoms, 162 k-points): 22 s on 4 vCPUs (Intel Xeon).", "Together these used 2.3 vCPU-hours.", "Its runs, timed or not, include those on the perfect crystal, but not any shared ones behind its element's energy."]}}